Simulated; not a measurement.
{"series": "A molecule breaks one of a surface atom's bonds (the etchant: H₂O; the surface: Ge(110), with one H on each top Ge atom; the site: 1; the bond: to *GeH (a chain bond); the atom's end groups: (OH); the atom's bonds to the solid: 3)", "what_changes": "the proton's relay", "about": "These values are gathered from the members' own records, and the series may have further members that aren't given here. A pair of members is compared in the methods that have both. The methods disagree on it if two put it in opposite orders, each by more than any stated margin, and it's otherwise too close to tell if one is within that margin. Signs are counted likewise. A percentage is null where the mean size is within the margin. Agreement between methods doesn't show that they're right.", "quantities": [{"quantity": "the barrier from the lowest earlier minimum on the surface to the saddle, in eV", "methods_and_checks": ["Plane-wave PAW DFT on slabs in VASP 6.6.1, with no zero-point terms. A learned potential proposed the structures, r²SCAN+rVV10 converged them, and any other method is a single point on those. Where 17 saddles from the same search were set against experiments, mostly for small molecules on silicon and metals, r²SCAN+rVV10's energy from the gas was off by 0.38 eV on average (70% of their mean size), and too low in 16. Against seven measured activation energies of eliminations from silanes, halodisilanes and germanes in the gas, r²SCAN+rVV10 with zero-point terms was off by 0.18 eV on average (8%), and missed our mark on the changes between like reactions (0.28 eV off, or about 100% of their mean size). On those molecules ωB97M-V (7%) and CCSD(T) (5%) met our marks. The highest step of one atom's removal didn't predict the measured activation energies of eight whole etches of Si and SiO₂, and missed our mark. Three of those, all by halogens or their atoms, had a stage for which no path to a stable product was found, and the other five were off by 0.8 eV on average (about 80%). These checks, and any counts of repeated searches, are from calculations in our DFT code, another code. The quickest 26 of 28 steps that were searched afresh in both codes had the same sort of outcome, though in one a search found only a part of the path. Their r²SCAN+rVV10 barriers and other energies differed by a mean 0.018 eV (under 2%), and by at most 0.05 eV but for two reaction energies (0.13 and 0.28 eV), whose searches probably found different products. The other 2 weren't compared. RPBE has no dispersion term, so can put a state that dispersion binds, as it does a large adsorbed molecule, far too high. The methods' agreement is therefore also counted without it. A value “on a cluster” is a hybrid's on the slab, corrected to the named method on a cluster that is cut from it, and so isn't independent of that hybrid's."], "members": [{"member": "H₂O", "note": "Its own record lists a doubt.", "r²SCAN+rVV10": 2.33, "HSE06-D3(BJ)": 2.51, "rev-vdW-DF2": 2.25, "RPBE": 2.77, "ωB97M-V on a cluster": 2.58}, {"member": "NH₃", "r²SCAN+rVV10": 1.96, "HSE06-D3(BJ)": 2.13, "rev-vdW-DF2": 1.94, "RPBE": 2.42, "ωB97M-V on a cluster": 2.16}, {"member": "none", "r²SCAN+rVV10": 2.05, "HSE06-D3(BJ)": 2.22, "rev-vdW-DF2": 2.05, "RPBE": 2.43, "ωB97M-V on a cluster": 2.25}], "agreement": {"margin": 0.03, "all methods but RPBE and ωB97M-V on a cluster": {"on_each_member's_sign": {"agree": 3, "disagree": 0}, "on_each_pair's_order": {"agree": 3, "disagree": 0}}, "all methods": {"on_each_member's_sign": {"agree": 3, "disagree": 0}, "on_each_pair's_order": {"agree": 2, "disagree": 0, "too_close_to_tell": 1}}, "HSE06-D3(BJ) against r²SCAN+rVV10": {"on_each_member's_sign": {"agree": 3, "disagree": 0}, "on_each_pair's_order": {"agree": 3, "disagree": 0}, "mean_difference": 0.173, "mean_absolute_difference_as_percent_of_the_mean_size": 8.2, "mean_absolute_difference_in_changes_between_members_as_percent_of_their_mean_size": 2.7}, "rev-vdW-DF2 against r²SCAN+rVV10": {"on_each_member's_sign": {"agree": 3, "disagree": 0}, "on_each_pair's_order": {"agree": 3, "disagree": 0}, "mean_difference": -0.0333, "mean_absolute_difference_as_percent_of_the_mean_size": 1.6, "mean_absolute_difference_in_changes_between_members_as_percent_of_their_mean_size": 21.6}, "RPBE against r²SCAN+rVV10": {"on_each_member's_sign": {"agree": 3, "disagree": 0}, "on_each_pair's_order": {"agree": 2, "disagree": 0, "too_close_to_tell": 1}, "mean_difference": 0.427, "mean_absolute_difference_as_percent_of_the_mean_size": 20.2, "mean_absolute_difference_in_changes_between_members_as_percent_of_their_mean_size": 21.6}, "ωB97M-V on a cluster against r²SCAN+rVV10": {"on_each_member's_sign": {"agree": 3, "disagree": 0}, "on_each_pair's_order": {"agree": 3, "disagree": 0}, "mean_difference": 0.217, "mean_absolute_difference_as_percent_of_the_mean_size": 10.3, "mean_absolute_difference_in_changes_between_members_as_percent_of_their_mean_size": 13.5}}}, {"quantity": "the largest rise on the whole way from the reactants to the products, any desorption included, in eV", "methods_and_checks": ["Plane-wave PAW DFT on slabs in VASP 6.6.1, with no zero-point terms. A learned potential proposed the structures, r²SCAN+rVV10 converged them, and any other method is a single point on those. Where 17 saddles from the same search were set against experiments, mostly for small molecules on silicon and metals, r²SCAN+rVV10's energy from the gas was off by 0.38 eV on average (70% of their mean size), and too low in 16. Against seven measured activation energies of eliminations from silanes, halodisilanes and germanes in the gas, r²SCAN+rVV10 with zero-point terms was off by 0.18 eV on average (8%), and missed our mark on the changes between like reactions (0.28 eV off, or about 100% of their mean size). On those molecules ωB97M-V (7%) and CCSD(T) (5%) met our marks. The highest step of one atom's removal didn't predict the measured activation energies of eight whole etches of Si and SiO₂, and missed our mark. Three of those, all by halogens or their atoms, had a stage for which no path to a stable product was found, and the other five were off by 0.8 eV on average (about 80%). These checks, and any counts of repeated searches, are from calculations in our DFT code, another code. The quickest 26 of 28 steps that were searched afresh in both codes had the same sort of outcome, though in one a search found only a part of the path. Their r²SCAN+rVV10 barriers and other energies differed by a mean 0.018 eV (under 2%), and by at most 0.05 eV but for two reaction energies (0.13 and 0.28 eV), whose searches probably found different products. The other 2 weren't compared. RPBE has no dispersion term, so can put a state that dispersion binds, as it does a large adsorbed molecule, far too high. The methods' agreement is therefore also counted without it. A value “on a cluster” is a hybrid's on the slab, corrected to the named method on a cluster that is cut from it, and so isn't independent of that hybrid's."], "members": [{"member": "H₂O", "note": "Its own record lists a doubt.", "r²SCAN+rVV10": 2.33, "HSE06-D3(BJ)": 2.51, "rev-vdW-DF2": 2.25, "RPBE": 2.77, "ωB97M-V on a cluster": 2.58}, {"member": "NH₃", "r²SCAN+rVV10": 1.96, "HSE06-D3(BJ)": 2.13, "rev-vdW-DF2": 1.94, "RPBE": 2.42, "ωB97M-V on a cluster": 2.16}, {"member": "none", "r²SCAN+rVV10": 2.05, "HSE06-D3(BJ)": 2.22, "rev-vdW-DF2": 2.05, "RPBE": 2.43, "ωB97M-V on a cluster": 2.25}], "agreement": {"margin": 0.03, "all methods but RPBE and ωB97M-V on a cluster": {"on_each_member's_sign": {"agree": 3, "disagree": 0}, "on_each_pair's_order": {"agree": 3, "disagree": 0}}, "all methods": {"on_each_member's_sign": {"agree": 3, "disagree": 0}, "on_each_pair's_order": {"agree": 2, "disagree": 0, "too_close_to_tell": 1}}, "HSE06-D3(BJ) against r²SCAN+rVV10": {"on_each_member's_sign": {"agree": 3, "disagree": 0}, "on_each_pair's_order": {"agree": 3, "disagree": 0}, "mean_difference": 0.173, "mean_absolute_difference_as_percent_of_the_mean_size": 8.2, "mean_absolute_difference_in_changes_between_members_as_percent_of_their_mean_size": 2.7}, "rev-vdW-DF2 against r²SCAN+rVV10": {"on_each_member's_sign": {"agree": 3, "disagree": 0}, "on_each_pair's_order": {"agree": 3, "disagree": 0}, "mean_difference": -0.0333, "mean_absolute_difference_as_percent_of_the_mean_size": 1.6, "mean_absolute_difference_in_changes_between_members_as_percent_of_their_mean_size": 21.6}, "RPBE against r²SCAN+rVV10": {"on_each_member's_sign": {"agree": 3, "disagree": 0}, "on_each_pair's_order": {"agree": 2, "disagree": 0, "too_close_to_tell": 1}, "mean_difference": 0.427, "mean_absolute_difference_as_percent_of_the_mean_size": 20.2, "mean_absolute_difference_in_changes_between_members_as_percent_of_their_mean_size": 21.6}, "ωB97M-V on a cluster against r²SCAN+rVV10": {"on_each_member's_sign": {"agree": 3, "disagree": 0}, "on_each_pair's_order": {"agree": 3, "disagree": 0}, "mean_difference": 0.217, "mean_absolute_difference_as_percent_of_the_mean_size": 10.3, "mean_absolute_difference_in_changes_between_members_as_percent_of_their_mean_size": 13.5}}}, {"quantity": "the saddle's energy from the gas, in eV", "methods_and_checks": ["Plane-wave PAW DFT on slabs in VASP 6.6.1, with no zero-point terms. A learned potential proposed the structures, r²SCAN+rVV10 converged them, and any other method is a single point on those. Where 17 saddles from the same search were set against experiments, mostly for small molecules on silicon and metals, r²SCAN+rVV10's energy from the gas was off by 0.38 eV on average (70% of their mean size), and too low in 16. Against seven measured activation energies of eliminations from silanes, halodisilanes and germanes in the gas, r²SCAN+rVV10 with zero-point terms was off by 0.18 eV on average (8%), and missed our mark on the changes between like reactions (0.28 eV off, or about 100% of their mean size). On those molecules ωB97M-V (7%) and CCSD(T) (5%) met our marks. The highest step of one atom's removal didn't predict the measured activation energies of eight whole etches of Si and SiO₂, and missed our mark. Three of those, all by halogens or their atoms, had a stage for which no path to a stable product was found, and the other five were off by 0.8 eV on average (about 80%). These checks, and any counts of repeated searches, are from calculations in our DFT code, another code. The quickest 26 of 28 steps that were searched afresh in both codes had the same sort of outcome, though in one a search found only a part of the path. Their r²SCAN+rVV10 barriers and other energies differed by a mean 0.018 eV (under 2%), and by at most 0.05 eV but for two reaction energies (0.13 and 0.28 eV), whose searches probably found different products. The other 2 weren't compared. RPBE has no dispersion term, so can put a state that dispersion binds, as it does a large adsorbed molecule, far too high. The methods' agreement is therefore also counted without it. A value “on a cluster” is a hybrid's on the slab, corrected to the named method on a cluster that is cut from it, and so isn't independent of that hybrid's."], "members": [{"member": "H₂O", "note": "Its own record lists a doubt.", "r²SCAN+rVV10": 1.44, "HSE06-D3(BJ)": 1.7, "rev-vdW-DF2": 1.43, "RPBE": 2.42, "ωB97M-V on a cluster": 1.79}, {"member": "NH₃", "r²SCAN+rVV10": 1.07, "HSE06-D3(BJ)": 1.3, "rev-vdW-DF2": 1.11, "RPBE": 2.09, "ωB97M-V on a cluster": 1.39}, {"member": "none", "r²SCAN+rVV10": 1.69, "HSE06-D3(BJ)": 1.88, "rev-vdW-DF2": 1.7, "RPBE": 2.32, "ωB97M-V on a cluster": 1.9}], "agreement": {"margin": 0.03, "all methods but RPBE and ωB97M-V on a cluster": {"on_each_member's_sign": {"agree": 3, "disagree": 0}, "on_each_pair's_order": {"agree": 3, "disagree": 0}}, "all methods": {"on_each_member's_sign": {"agree": 3, "disagree": 0}, "on_each_pair's_order": {"agree": 2, "disagree": 1}}, "HSE06-D3(BJ) against r²SCAN+rVV10": {"on_each_member's_sign": {"agree": 3, "disagree": 0}, "on_each_pair's_order": {"agree": 3, "disagree": 0}, "mean_difference": 0.227, "mean_absolute_difference_as_percent_of_the_mean_size": 16.2, "mean_absolute_difference_in_changes_between_members_as_percent_of_their_mean_size": 11.3}, "rev-vdW-DF2 against r²SCAN+rVV10": {"on_each_member's_sign": {"agree": 3, "disagree": 0}, "on_each_pair's_order": {"agree": 3, "disagree": 0}, "mean_difference": 0.0133, "mean_absolute_difference_as_percent_of_the_mean_size": 1.4, "mean_absolute_difference_in_changes_between_members_as_percent_of_their_mean_size": 8.1}, "RPBE against r²SCAN+rVV10": {"on_each_member's_sign": {"agree": 3, "disagree": 0}, "on_each_pair's_order": {"agree": 2, "disagree": 1}, "mean_difference": 0.877, "mean_absolute_difference_as_percent_of_the_mean_size": 62.6, "mean_absolute_difference_in_changes_between_members_as_percent_of_their_mean_size": 62.9}, "ωB97M-V on a cluster against r²SCAN+rVV10": {"on_each_member's_sign": {"agree": 3, "disagree": 0}, "on_each_pair's_order": {"agree": 3, "disagree": 0}, "mean_difference": 0.293, "mean_absolute_difference_as_percent_of_the_mean_size": 21.0, "mean_absolute_difference_in_changes_between_members_as_percent_of_their_mean_size": 22.6}}}, {"quantity": "the adsorption energy, in eV", "methods_and_checks": ["Plane-wave PAW DFT on slabs in VASP 6.6.1, with no zero-point terms. A learned potential proposed the structures, r²SCAN+rVV10 converged them, and any other method is a single point on those. Where 17 saddles from the same search were set against experiments, mostly for small molecules on silicon and metals, r²SCAN+rVV10's energy from the gas was off by 0.38 eV on average (70% of their mean size), and too low in 16. Against seven measured activation energies of eliminations from silanes, halodisilanes and germanes in the gas, r²SCAN+rVV10 with zero-point terms was off by 0.18 eV on average (8%), and missed our mark on the changes between like reactions (0.28 eV off, or about 100% of their mean size). On those molecules ωB97M-V (7%) and CCSD(T) (5%) met our marks. The highest step of one atom's removal didn't predict the measured activation energies of eight whole etches of Si and SiO₂, and missed our mark. Three of those, all by halogens or their atoms, had a stage for which no path to a stable product was found, and the other five were off by 0.8 eV on average (about 80%). These checks, and any counts of repeated searches, are from calculations in our DFT code, another code. The quickest 26 of 28 steps that were searched afresh in both codes had the same sort of outcome, though in one a search found only a part of the path. Their r²SCAN+rVV10 barriers and other energies differed by a mean 0.018 eV (under 2%), and by at most 0.05 eV but for two reaction energies (0.13 and 0.28 eV), whose searches probably found different products. The other 2 weren't compared. RPBE has no dispersion term, so can put a state that dispersion binds, as it does a large adsorbed molecule, far too high. The methods' agreement is therefore also counted without it. A value “on a cluster” is a hybrid's on the slab, corrected to the named method on a cluster that is cut from it, and so isn't independent of that hybrid's."], "members": [{"member": "H₂O", "note": "Its own record lists a doubt.", "r²SCAN+rVV10": -0.9, "HSE06-D3(BJ)": -0.82, "rev-vdW-DF2": -0.82, "RPBE": -0.35, "ωB97M-V on a cluster": -0.79}, {"member": "NH₃", "r²SCAN+rVV10": -0.89, "HSE06-D3(BJ)": -0.84, "rev-vdW-DF2": -0.83, "RPBE": -0.33, "ωB97M-V on a cluster": -0.77}, {"member": "none", "r²SCAN+rVV10": -0.37, "HSE06-D3(BJ)": -0.34, "rev-vdW-DF2": -0.35, "RPBE": -0.11, "ωB97M-V on a cluster": -0.35}], "agreement": {"margin": 0.03, "all methods but RPBE and ωB97M-V on a cluster": {"on_each_member's_sign": {"agree": 3, "disagree": 0}, "on_each_pair's_order": {"agree": 2, "disagree": 0, "too_close_to_tell": 1}}, "all methods": {"on_each_member's_sign": {"agree": 3, "disagree": 0}, "on_each_pair's_order": {"agree": 2, "disagree": 0, "too_close_to_tell": 1}}, "HSE06-D3(BJ) against r²SCAN+rVV10": {"on_each_member's_sign": {"agree": 3, "disagree": 0}, "on_each_pair's_order": {"agree": 2, "disagree": 0, "too_close_to_tell": 1}, "mean_difference": 0.0533, "mean_absolute_difference_as_percent_of_the_mean_size": 7.4, "mean_absolute_difference_in_changes_between_members_as_percent_of_their_mean_size": 9.4}, "rev-vdW-DF2 against r²SCAN+rVV10": {"on_each_member's_sign": {"agree": 3, "disagree": 0}, "on_each_pair's_order": {"agree": 2, "disagree": 0, "too_close_to_tell": 1}, "mean_difference": 0.0533, "mean_absolute_difference_as_percent_of_the_mean_size": 7.4, "mean_absolute_difference_in_changes_between_members_as_percent_of_their_mean_size": 11.3}, "RPBE against r²SCAN+rVV10": {"on_each_member's_sign": {"agree": 3, "disagree": 0}, "on_each_pair's_order": {"agree": 2, "disagree": 0, "too_close_to_tell": 1}, "mean_difference": 0.457, "mean_absolute_difference_as_percent_of_the_mean_size": 63.4, "mean_absolute_difference_in_changes_between_members_as_percent_of_their_mean_size": 56.6}, "ωB97M-V on a cluster against r²SCAN+rVV10": {"on_each_member's_sign": {"agree": 3, "disagree": 0}, "on_each_pair's_order": {"agree": 2, "disagree": 0, "too_close_to_tell": 1}, "mean_difference": 0.0833, "mean_absolute_difference_as_percent_of_the_mean_size": 11.6, "mean_absolute_difference_in_changes_between_members_as_percent_of_their_mean_size": 18.9}}}, {"quantity": "the reaction energy, in eV", "methods_and_checks": ["Plane-wave PAW DFT on slabs in VASP 6.6.1, with no zero-point terms. A learned potential proposed the structures, r²SCAN+rVV10 converged them, and any other method is a single point on those. Where 17 saddles from the same search were set against experiments, mostly for small molecules on silicon and metals, r²SCAN+rVV10's energy from the gas was off by 0.38 eV on average (70% of their mean size), and too low in 16. Against seven measured activation energies of eliminations from silanes, halodisilanes and germanes in the gas, r²SCAN+rVV10 with zero-point terms was off by 0.18 eV on average (8%), and missed our mark on the changes between like reactions (0.28 eV off, or about 100% of their mean size). On those molecules ωB97M-V (7%) and CCSD(T) (5%) met our marks. The highest step of one atom's removal didn't predict the measured activation energies of eight whole etches of Si and SiO₂, and missed our mark. Three of those, all by halogens or their atoms, had a stage for which no path to a stable product was found, and the other five were off by 0.8 eV on average (about 80%). These checks, and any counts of repeated searches, are from calculations in our DFT code, another code. The quickest 26 of 28 steps that were searched afresh in both codes had the same sort of outcome, though in one a search found only a part of the path. Their r²SCAN+rVV10 barriers and other energies differed by a mean 0.018 eV (under 2%), and by at most 0.05 eV but for two reaction energies (0.13 and 0.28 eV), whose searches probably found different products. The other 2 weren't compared. RPBE has no dispersion term, so can put a state that dispersion binds, as it does a large adsorbed molecule, far too high. The methods' agreement is therefore also counted without it. A value “on a cluster” is a hybrid's on the slab, corrected to the named method on a cluster that is cut from it, and so isn't independent of that hybrid's. A relay comes back unchanged, so it can't change this energy. Any differences here only show which forms of the surface and the product each case's search found."], "members": [{"member": "H₂O", "note": "Its own record lists a doubt.", "r²SCAN+rVV10": 0.85, "HSE06-D3(BJ)": 0.99, "rev-vdW-DF2": 0.94, "RPBE": 1.51, "ωB97M-V on a cluster": 0.88}, {"member": "NH₃", "r²SCAN+rVV10": 0.88, "HSE06-D3(BJ)": 1.03, "rev-vdW-DF2": 0.98, "RPBE": 1.57, "ωB97M-V on a cluster": 0.93}, {"member": "none", "r²SCAN+rVV10": 0.84, "HSE06-D3(BJ)": 0.98, "rev-vdW-DF2": 0.93, "RPBE": 1.52, "ωB97M-V on a cluster": 0.84}], "agreement": {"margin": 0.03, "all methods but RPBE and ωB97M-V on a cluster": {"on_each_member's_sign": {"agree": 3, "disagree": 0}, "on_each_pair's_order": {"agree": 1, "disagree": 0, "too_close_to_tell": 2}}, "all methods": {"on_each_member's_sign": {"agree": 3, "disagree": 0}, "on_each_pair's_order": {"agree": 1, "disagree": 0, "too_close_to_tell": 2}}, "HSE06-D3(BJ) against r²SCAN+rVV10": {"on_each_member's_sign": {"agree": 3, "disagree": 0}, "on_each_pair's_order": {"agree": 1, "disagree": 0, "too_close_to_tell": 2}, "mean_difference": 0.143, "mean_absolute_difference_as_percent_of_the_mean_size": 16.7, "mean_absolute_difference_in_changes_between_members_as_percent_of_their_mean_size": null}, "rev-vdW-DF2 against r²SCAN+rVV10": {"on_each_member's_sign": {"agree": 3, "disagree": 0}, "on_each_pair's_order": {"agree": 1, "disagree": 0, "too_close_to_tell": 2}, "mean_difference": 0.0933, "mean_absolute_difference_as_percent_of_the_mean_size": 10.9, "mean_absolute_difference_in_changes_between_members_as_percent_of_their_mean_size": null}, "RPBE against r²SCAN+rVV10": {"on_each_member's_sign": {"agree": 3, "disagree": 0}, "on_each_pair's_order": {"agree": 1, "disagree": 0, "too_close_to_tell": 2}, "mean_difference": 0.677, "mean_absolute_difference_as_percent_of_the_mean_size": 79.0, "mean_absolute_difference_in_changes_between_members_as_percent_of_their_mean_size": null}, "ωB97M-V on a cluster against r²SCAN+rVV10": {"on_each_member's_sign": {"agree": 3, "disagree": 0}, "on_each_pair's_order": {"agree": 1, "disagree": 0, "too_close_to_tell": 2}, "mean_difference": 0.0267, "mean_absolute_difference_as_percent_of_the_mean_size": 3.1, "mean_absolute_difference_in_changes_between_members_as_percent_of_their_mean_size": null}}}]}